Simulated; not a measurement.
{"formula": "RbSr2IrO5", "space_group": "Immm", "property": "effective masses", "method": {"name": "r²SCAN without spin–orbit coupling or phonons, as the bare bands' conductivity masses, averaged over each edge's carriers at 300 K", "program": "The DFT code and BoltzTraP2 26.3.1"}, "notes": ["A carrier's mass is the harmonic mean over directions.", "The distance to the next band is the least at one k-point, among the states within 0.1 eV of the edge.", "The masses are averaged over magnetic domains.", "Spin–orbit coupling on its heavy atoms can change the masses markedly.", "The moments are held in their order, which a real crystal may have lost at 300 K. Another order, even of nearly the same energy, can halve or double a heavy mass.", "Values are capped at 50 mₑ. A heavier mass is only rough, and the interpolation's noise can make it far too light.", "The magnetic cell is 4 times as large as the crystal's primitive cell. That folds the bands, so the next band can be the same one, brought from another wavevector.", "The remaining notes are on the crystal's structure and ground state.", "The magnetic orders were compared without spin–orbit coupling, which is strong on Ir, and can change which is lowest.", "r²SCAN can choose the wrong magnetic order, or give one to a crystal that really has none."], "caution": "Some of these results are doubtful; see the notes after them.", "values": {"electron_mass_mₑ": "over 50", "electron_masses_by_direction_mₑ": {"along a": 30, "along b": "over 50", "along c": "over 50"}, "electron_density_of_states_mass_mₑ": 18, "effective_density_of_conduction_states_at_300_K_per_cm3": 2e+21, "distance_to_the_next_conduction_band_of_its_spin_eV": 0.03, "hole_mass_mₑ": 3.0, "hole_masses_by_direction_mₑ": {"along a": 1.1, "along b": 26, "along c": 28}, "hole_density_of_states_mass_mₑ": 9.7, "effective_density_of_valence_states_at_300_K_per_cm3": 7.5e+20, "distance_to_the_next_valence_band_of_its_spin_eV": 0.0}, "structure": {"cell": {"a": 3.915, "b": 6.22, "c": 11.387}, "sites": [["Rb", "2a", 0, 0, 0], ["Sr", "4j", 0.5, 0, 0.2791], ["Ir", "2c", 0.5, 0.5, 0], ["O", "2d", 0.5, 0, 0.5], ["O", "8l", 0, 0.2156, 0.3709]], "relaxed_in": "r²SCAN", "starting_structure": "a calculated one from the Alexandria database"}, "ground_state": {"method": "r²SCAN", "program": "dft", "energy_above_hull_meV_per_atom": 13, "magnetic_order": "antiferromagnetic"}, "notes_on_the_results": {"notes": ["Electrons: 29.8 mₑ along a, 83 along b and 88 along c, with a harmonic mean of 53. Their density-of-states mass, with all bands and valleys, is 18.3 mₑ. At the edge's own wavevector, the next band of its spin lies 0.12 eV higher. Among the states within 0.1 eV of the edge, that vertical distance falls to about 0.03 eV.", "The gap of these bands, 0.35 eV, is well under HSE06's, 1.36, but HSE06 can overstate the gaps of such compounds, so either may be the nearer.", "The real crystal may be a metal, without these band edges.", "The remaining notes are on the crystal's structure and ground state.", "In its magnetic order, a distortion shifts atoms by up to 0.02 Å, which is averaged out in the structure that is given.", "The ground state's band edges weren't searched for again with spin–orbit coupling, so its gap with that may be too wide.", "Without a U, the gap in r²SCAN of a compound with moments on an open d shell can be several times too narrow.", "By the formula's charges, its Ir has four 5d electrons, and in an octahedron spin–orbit coupling usually leaves such an ion with no moment (J = 0). So the real crystal may well have no moments on Ir, and no order of them. In our tests K₂OsBr₆ and Ba₂YIrO₆ kept their moments even with the coupling, though both are really non-magnetic (Warzanowski et al., doi:10.1103/PhysRevB.108.125120, 2023; and Hammerath et al., arXiv:1707.06027, 2017)."], "on_the_method": {"known_error": "We have no test on magnets or on bands as narrow as its electrons' and holes', whose masses depend strongly on the functional, and whose real carriers often hop as small polarons."}}, "run_times": {"this_property": ["r²SCAN single point with band energies, 6 runs (36 atoms, 80 k-points, spin-polarised): from 34 s (bands at 2 k-points) to 2.0 min (bands at 320 k-points) on 16 vCPUs (AMD EPYC), summing to 7.6 min.", "BoltzTraP2, band interpolation and Boltzmann transport (36 atoms, 16 bands, 595 irreducible k-points): 7 s on 4 vCPUs (AMD EPYC).", "Together these used 2.0 vCPU-hours."]}}